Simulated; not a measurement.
{"formula": "Nb5Ge3", "space_group": "I4/mcm", "property": "optical response and colour of a metal", "method": {"name": "r²SCAN", "program": "dft", "known_error": "In our tests on 21 metals, its reflectance near 633 nm missed the measured one by 4 percentage points in the median, but by 19 to 28 in copper, TiN and AuAl₂, and in an earlier test by 38 in VN."}, "notes": ["The spectrum is that of independent particles, without local fields or spin–orbit coupling. The free electrons' damping isn't calculated, but taken as 0.1 eV. The transitions between bands are smeared by 0.1 eV, and their lifetimes, which would smooth peaks and dips, are left out.", "A reflectance is a flat surface's at normal incidence, and the colour is that of its mirror reflection in daylight. They and ε are means over polarisations. The film is free-standing and has that mean ε, and the sunlight is AM1.5G. The sphere is far smaller than the wavelength, and a value for a range is a mean over photon energy.", "The lowest plasmon is taken as the first energy at which ε₁ rises through zero with an ε₂ under 2, or under 5 if that zero is sharp. The strongest peak of energy loss can lie far higher. Over 8 eV ε₁ often grazes zero, so the plasmon can be many eV wide, and another zero could have counted. Its energy hasn't been tested against measurement."], "values": {"unscreened_plasma_energy_of_free_electrons_eV": 3.72, "least_unscreened_plasma_energy_over_polarisations_eV": 3.66, "polarisation_of_plasmon_and_onset": "none, as they are those of the mean ε", "lowest_plasmon_eV": 20.47, "interband_onset_eV": null, "reflectance_percent": {"450 nm": 48, "550 nm": 49, "633 nm": 53, "650 nm": 53}, "permittivity_at_633_nm": {"ε1": 1.5, "ε2": 21}, "interband_ε2": {"0.5 eV": 79, "0.75 eV": 46, "1 eV": 32, "1.25 eV": 30, "1.5 eV": 24, "2 eV": 20, "3 eV": 16, "5 eV": 12}, "colour_CIELAB": {"L*": 76, "a*": 2, "b*": 2, "C*": 3}, "sunlight_absorbed_by_an_opaque_piece_percent": 43, "daylight_through_a_10_nm_film_percent": 25, "width_of_hyperbolic_range_eV": 0.0, "absorption_of_a_small_sphere_in_water_um2_per_um3": {"400 to 700 nm": 13, "700 to 1350 nm": 5.3}, "mean_interband_ε2_from_800_to_2500_nm": 39}, "structure": {"cell": {"a": 6.685, "c": 12.03}, "sites": [["Nb", "4c", 0, 0, 0], ["Nb", "16l", 0.1633, 0.6633, 0.1521], ["Ge", "4a", 0, 0, 0.25], ["Ge", "8h", 0.3656, 0.8656, 0]], "relaxed_in": "r²SCAN", "starting_structure": "a calculated one from the Materials Project"}, "ground_state": {"method": "r²SCAN", "program": "dft", "energy_above_hull_meV_per_atom": 0, "magnetic_order": "none"}, "notes_on_the_results": {"notes": ["The mean ε₁ first rises through zero at 1.52 eV, but with an ε₂ of 25 that is too damped to count as a plasmon. The lowest zero that is sharp, or has little loss, is the plasmon at 20.47 eV.", "The mean ε₂ of the transitions between bands is already over 1 at 0.3 eV, the lowest energy that is looked at, so no onset is given. A clear window, in which it stays under 1 just above the plasmon, is looked for only where the plasmon lies under 5 eV.", "At 633 nm, by axis, ε is 2.6 + 20i across c and −0.71 + 22i along c. Depending on the polarisation, it reflects 51% across c and 56% along c, a contrast of 4 points by the unrounded values.", "The absorption of a small sphere of it in water has no strong, clear peak between 0.5 and 5 eV, but rises to 41 μm² per μm³ by 5 eV. The sphere's plasmon needs ε₁ near −3.5 and a small ε₂.", "From 6.13 eV to 6.63 eV, ε₁ is negative for one polarisation and positive for another, and that is the widest of several such stretches. But to count as hyperbolic it has to be larger in size than ε₂ in both, and no such range is 0.05 eV wide. Within that stretch it comes nearest at 6.44 eV, where ε is 1.1 + 9.9i across c and −3.2 + 11i along c."]}, "run_times": {"this_property": ["r²SCAN single point with independent-particle optics (16 atoms, 245 k-points, 130 empty bands): 71 min on 4 vCPUs (Intel Xeon)."]}}